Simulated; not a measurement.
{"formula": "MoMnSb", "space_group": "F-43m", "property": "band gap", "method": {"name": "HSE06, without phonons or spin–orbit coupling", "program": "dft", "known_error": "In our tests HSE06 closed several narrow gaps, of up to 0.3 eV, and an optical one of 0.75 eV. A zero can also be false where the real crystal has a lower symmetry."}, "notes": ["The run keeps the crystal's symmetry, so it could miss a gap that needs orbitals or charges to order.", "The remaining notes are on the crystal's structure and ground state.", "r²SCAN can give a metal moments that are too large, or that the real one lacks, and can choose the wrong order."], "caution": "Some of these results are doubtful; see the notes after them.", "structure": {"cell": {"a": 5.889}, "sites": [["Mo", "4a", 0, 0, 0], ["Mn", "4c", 0.25, 0.25, 0.25], ["Sb", "4b", 0.5, 0.5, 0.5]], "relaxed_in": "r²SCAN", "starting_structure": "a calculated one from the Open Quantum Materials Database"}, "values": {"band_gap_eV": 0.0}, "ground_state": {"method": "r²SCAN", "program": "dft", "energy_above_hull_meV_per_atom": 284, "band_gap_eV": 0.0, "band_gap_with_spin_orbit_eV": 0.0, "magnetic_order": "antiferromagnetic"}, "notes_on_the_results": {"notes": ["The valence and conduction bands overlap, by at least 0.17 eV.", "The moments change markedly in HSE06: one on Mn is 2.64 μB, against 0.93 μB in r²SCAN.", "The remaining notes are on the crystal's structure and ground state.", "The ground state's bands, in r²SCAN, touch or overlap only slightly, and that functional can close a real gap."]}, "run_times": {"this_property": ["HSE06 single point with band energies (6 atoms, 196 k-points, bands at 6 k-points, spin-polarised): 9.6 min on 16 vCPUs (AMD EPYC).", "HSE06 single point (6 atoms, 196 k-points, spin-polarised): 71 s on 16 vCPUs (Intel Xeon).", "Together these used 2.9 vCPU-hours."]}}